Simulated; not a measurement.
{"formula": "C6H5N5", "space_group": "P-1", "property": "relaxed structure and formation energy", "method": {"name": "r²SCAN+rVV10", "program": "dft", "known_error": "On molecular and organic crystals with hydrogen in our tests, none with a Hubbard U, it put 14 formation energies 0.1 eV per atom below their measured enthalpies, and made volumes 5% too small, on average. Its competing phases and elements may have used any of our builds. Put on one zero, their energies agreed within 0.13 meV per atom in nine of ten, but about one magnetic run in fifty ended in another state."}, "notes": ["The hull is built from a list of measured and predicted phases of these elements, in the same method. Most of those were relaxed by a learned potential and then loosely by DFT, which in a few left the potential's cell as it was.", "The formation energy leaves out zero-point energy, which matters with so much hydrogen.", "The cohesive energy is relative to free atoms, and not to free molecules.", "An organic compound can lie far above the hull and still keep, since its bonds change only over high barriers.", "The groups are judged by their atoms' distances, and leave out bonds to metals.", "A label such as C1 counts that element's sites, in the structure's order.", "The formation energy is relative to graphite, H₂ molecules and N₂ molecules.", "In a crystal of molecules, the gap in r²SCAN+rVV10 was typically 35 to 45% narrower than by G₀W₀ in our tests."], "caution": "Some of these results are doubtful; see the notes after them.", "values": {"formation_energy_eV_per_atom": 0.081, "energy_above_hull_meV_per_atom": 261, "cohesive_energy_eV_per_atom": 5.04, "band_gap_eV": 3.87, "gap_is_direct": false, "least_direct_gap_eV": 3.9, "density_g_per_cm3": 1.61, "volume_Å3_per_atom": 9.46, "magnetic_order": "none", "covalent_groups_of_non_metals_per_formula_unit": {"C6H5N5": 1}, "dimensions_of_bonding": 0, "is_polar": false, "nearest_neighbours_Å": {"C–H": 1.08, "C–N": 1.3}, "neighbours": {"C1 and C2": "1 H at 1.08 Å and 2 N at 1.30 to 1.37 Å (N–C–N 110°)", "C3": "3 N (2 at 1.32 and 1 at 1.41 Å)", "C4 and C5": "1 H at 1.09 Å, 1 N at 1.34 Å and 1 C at 1.39 Å (N–C–C 122°)", "C6": "1 H at 1.08 Å and 2 C at 1.39 Å (C–C–C 117°)", "H1, H2, H3, H4 and H5": "1 C at 1.08 to 1.09 Å", "N1 and N2": "1 C at 1.30 to 1.31 Å and 1 N at 1.39 Å (C–N–N 107 to 108°)", "N3": "3 C (2 at 1.37 and 1 at 1.41 Å)", "N4 and N5": "2 C at 1.32 to 1.34 Å (115° apart)"}, "lowest_mixture_of_other_formulas": [{"formula": "C3H6N6", "space_group": "P2_1/c", "share_of_atoms": 0.781, "formation_energy_eV_per_atom": -0.23}, {"formula": "C", "share_of_atoms": 0.219}], "energy_above_that_mixture_meV_per_atom": 261}, "measured": ["Measured at an unlisted temperature: a = 5.693 Å, b = 7.736 Å, c = 8.610 Å, α = 67.23°, β = 80.75° and γ = 69.84° (Wang et al., Acta Crystallographica E, 2011; COD 2233071). The relaxed volume is 7.7% smaller. In the measured cell, the relaxed fractional coordinates put every atom but H within 0.14 Å of its measured place, and every H within 0.31 Å. A measured place of H is often rough, above all where it was found with X-rays, which hardly see H and put it too near the atom that it is bonded to.", "Measured: volume 10.25 Å³/atom (293 K, diffraction)."], "structure": {"cell": {"a": 5.365, "b": 7.664, "c": 8.555, "alpha": 69.6, "beta": 82.17, "gamma": 66.66}, "sites": [["C", "2i", 0.004, 0.1853, 0.1386], ["C", "2i", 0.2565, 0.3351, 0.1659], ["C", "2i", 0.3255, 0.2428, 0.906], ["C", "2i", 0.349, 0.1466, 0.6823], ["C", "2i", 0.3858, 0.6796, 0.2969], ["C", "2i", 0.4601, 0.7688, 0.3891], ["H", "2i", 0.081, 0.8905, 0.9113], ["H", "2i", 0.2374, 0.6099, 0.3434], ["H", "2i", 0.2779, 0.0739, 0.6192], ["H", "2i", 0.369, 0.7735, 0.5095], ["H", "2i", 0.4038, 0.4052, 0.1394], ["N", "2i", 0.0621, 0.7762, 0.7212], ["N", "2i", 0.0985, 0.3199, 0.2965], ["N", "2i", 0.2047, 0.2527, 0.0613], ["N", "2i", 0.2408, 0.1504, 0.832], ["N", "2i", 0.4925, 0.673, 0.1474]], "relaxed_in": "r²SCAN+rVV10", "before_relaxation": {"source": "a measured one from the Crystallography Open Database", "space_group": "P-1", "cell": {"a": 5.693, "b": 7.736, "c": 8.61, "alpha": 67.23, "beta": 80.75, "gamma": 69.84}, "sites": [["C", "2i", 0.0005, 0.1975, 0.1241], ["C", "2i", 0.2575, 0.3247, 0.162], ["C", "2i", 0.334, 0.2431, 0.8998], ["C", "2i", 0.3638, 0.1558, 0.6765], ["C", "2i", 0.3643, 0.693, 0.2931], ["C", "2i", 0.438, 0.7719, 0.3871], ["H", "2i", 0.0795, 0.8578, 0.9213], ["H", "2i", 0.2298, 0.6438, 0.3329], ["H", "2i", 0.3095, 0.1009, 0.6157], ["H", "2i", 0.3578, 0.7764, 0.4891], ["H", "2i", 0.3898, 0.3746, 0.1478], ["N", "2i", 0.0695, 0.7686, 0.7372], ["N", "2i", 0.0968, 0.3138, 0.2877], ["N", "2i", 0.2069, 0.2535, 0.0533], ["N", "2i", 0.2458, 0.1615, 0.8229], ["N", "2i", 0.4774, 0.6834, 0.1462]]}}, "notes_on_the_results": {"notes": ["DFT reaches this structure both by itself and after a learned potential has taken the relaxation's first steps. No distortion of lower symmetry was looked for, except any that an order of spins or orbitals brings, so the crystal may be unstable against one.", "Its volume ends 8% smaller than in the measured structure from which it began. The calculation leaves out thermal and zero-point expansion.", "The strongest bonds, judged by their lengths, form separate C₆H₅N₅ groups, and the shortest contact between those is H–N at 2.28 Å. Between atoms other than H it is N–N at 3.22 Å.", "Learned potentials relaxed some other structures of this formula and put them higher, and DFT didn't calculate them, so one may still be lower. The nearest is in space group Cc, and is estimated to lie about 20 meV per atom higher.", "The relaxed crystal is itself among the listed phases, and the Materials Project or the COD lists a sample in its space group.", "No moments survive from a start with parallel spins.", "The band gap is indirect, from the zone-boundary point k = (0.5, 0, 0) to Γ. The least direct gap lies at a point near k = (0.48, 0, 0.23). Here k is in the reciprocal axes of the conventional cell."]}, "run_times": {"relaxation_and_ground_state": ["The learned potential PET-MAD, first guess at the structure, which DFT may not use (32 atoms): 20 s on 4 vCPUs (AMD EPYC).", "r²SCAN+rVV10 single point, 2 runs (32 atoms, 36 k-points, spin-polarised): 6 to 12 s each on 16 vCPUs.", "r²SCAN+rVV10 relaxation, 5 runs (32 atoms): from 7 s (45 k-points, 2 steps) to 26 s (24 k-points, 13 steps) on 16 vCPUs (Intel Xeon), summing to 82 s.", "r²SCAN+rVV10 single point with band energies, 2 runs (32 atoms, 45 k-points): 16 s (bands at 59 k-points) and 20 s (bands at 155 k-points) on 16 vCPUs (Intel Xeon).", "Together these used 38 vCPU-minutes."]}}